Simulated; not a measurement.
{"formula": "Ba2SrO3", "space_group": "Fddd", "property": "Seebeck coefficient against doping and temperature", "of": {"carriers": "holes"}, "method": {"name": "Boltzmann equation at a constant relaxation time, on HSE06's bands with spin–orbit coupling, as our own script fitted them to its levels and r²SCAN's", "program": "The DFT code and BoltzTraP2 26.3.1", "known_error": "In our only tests with gaps over 1 eV in r²SCAN, on three oxides and TiCoSb, whose gaps reach 2.2 eV, it fell short of all 14 measured coefficients, typically by a third. Our checks add no k-points between the lines that a note describes, so a value can occasionally be off by several times what they show, above all where many bands cross near an edge, as in a supercell."}, "notes": ["Each mass is that of one parabolic band with as many holes and the same conductivity or Seebeck coefficient.", "While one sign of carrier conducts, the coefficient depends on how the relaxation time changes with energy, and not on its length. The second set of values has scattering in proportion to the density of states, which in doped crystals missed measurements by more, nearly always falling short, and sometimes had the wrong sign.", "Doping only moves the Fermi level in the static crystal's bands, which is crude at 10²¹ per cm³. Phonon drag and polarons are left out, and whether the crystal can be so doped or so heated isn't calculated.", "The remaining notes are on the crystal's structure and ground state.", "The gap in r²SCAN is typically 20 to 30% too narrow, by our tests."], "caution": "Some of these results are doubtful; see the notes after them.", "structure": {"origin_choice": 2, "cell": {"a": 7.67, "b": 10.831, "c": 22.971}, "sites": [["Ba", "16g", 0.125, 0.125, 0.0405], ["Ba", "16g", 0.125, 0.125, 0.3771], ["Sr", "16g", 0.125, 0.125, 0.5422], ["O", "16e", 0.3887, 0.125, 0.125], ["O", "32h", 0.1187, 0.3687, 0.7116]], "relaxed_in": "r²SCAN", "starting_structure": "a calculated one from the Alexandria database"}, "values": {"net_doping_per_cm3": [1e+18, 1e+19, 1e+20, 1e+21], "seebeck_coefficient_microvolt_per_K": {"300 K": [725, 526, 328, 131], "600 K": [776, 578, 379, 180], "900 K": [815, 616, 418, 221]}, "seebeck_coefficient_with_scattering_by_density_of_states_microvolt_per_K": {"300 K": [688, 491, 299, 127], "600 K": [753, 555, 357, 156], "900 K": [783, 584, 386, 185]}, "seebeck_coefficient_by_axis_microvolt_per_K": {"a": {"300 K": [718, 521, 329, 205], "600 K": [902, 704, 507, 315], "900 K": [933, 735, 536, 335]}, "b": {"300 K": [725, 527, 328, 128], "600 K": [766, 567, 369, 166], "900 K": [795, 597, 398, 198]}, "c": {"300 K": [721, 523, 332, null], "600 K": [892, 694, 497, 305], "900 K": [931, 732, 534, 334]}}, "conductivity_over_relaxation_time_1e18_per_ohm_m_s": {"300 K": [0.024, 0.24, 2.4, 22], "600 K": [0.02, 0.2, 1.9, 18], "900 K": [0.015, 0.15, 1.5, 14]}, "conductivity_over_relaxation_time_by_axis_1e18_per_ohm_m_s": {"a": {"300 K": [0.0017, 0.017, 0.16, 1.4], "600 K": [0.0025, 0.025, 0.25, 2.8], "900 K": [0.0034, 0.035, 0.35, 3.7]}, "b": {"300 K": [0.068, 0.68, 6.8, 65], "600 K": [0.054, 0.54, 5.4, 49], "900 K": [0.039, 0.39, 3.8, 35]}, "c": {"300 K": [0.0016, 0.015, 0.15, null], "600 K": [0.0022, 0.022, 0.22, 2.5], "900 K": [0.0029, 0.029, 0.3, 3.1]}}, "fermi_level_below_the_valence_band_top_eV": {"300 K": [-0.15, -0.09, -0.03, 0.05], "600 K": [-0.36, -0.24, -0.12, 0.02], "900 K": [-0.59, -0.41, -0.23, -0.04]}, "conductivity_mass_in_electron_masses": {"300 K": [1.2, 1.2, 1.2, 1.3], "600 K": [1.4, 1.4, 1.5, 1.6], "900 K": [1.9, 1.9, 1.9, 2.0]}, "seebeck_mass_in_electron_masses": {"300 K": [6.0, 6.0, 5.9, 5.1], "600 K": [4.5, 4.5, 4.4, 4.0], "900 K": [4.0, 4.0, 4.0, 3.8]}, "highest_power_factor_over_relaxation_time_1e10_W_per_m_K2_s": {"300 K": 42, "600 K": 59, "900 K": 68}, "doping_at_that_power_factor_per_cm3": {"300 K": 6e+20, "600 K": 9e+20, "900 K": 1e+21}, "seebeck_coefficient_at_that_power_factor_microvolt_per_K": {"300 K": 178, "600 K": 187, "900 K": 221}, "gap_of_these_bands_eV": 3.63}, "ground_state": {"method": "r²SCAN", "program": "dft", "energy_above_hull_meV_per_atom": 19, "magnetic_order": "none"}, "notes_on_the_results": {"notes": ["The bands are r²SCAN's, corrected by a fit to HSE06's own levels at 34 k-points. Near the edges the fit misses a point that is left out of it by about 3 meV, on average.", "The bands have a gap of 3.63 eV, against a gap of 2.67 eV in r²SCAN with spin–orbit coupling.", "Within 0.3 eV of their top, the valence bands have maxima at Γ (one valley), at the zone-boundary point k = (0, 1, 0) (one valley, shared by 2 bands, 0.01 eV lower), at the zone-boundary point k = (0, 1, 0) (one valley, shared by 2 bands, 0.10 eV lower), at Γ (one valley, 0.12 eV lower) and further off at other points. Here k is in the reciprocal axes of the conventional cell. Valleys with a barrier of under 15 meV between them count as one. Where two bands cross, the interpolation can make the crossing look like a valley.", "The sums count the calculated bands' states within 1.2 eV of the band edges, with BoltzTraP2's limit on the Fermi function's argument (fd._FD_XMAX) set to 60. For the second set, our script finds the mean squared velocity at each energy in bins of 0.005 meV, on up to eight randomly shifted k-meshes.", "BoltzTraP2 interpolated the bands from 1,022 k-points that symmetry leaves distinct, and misses further points near the edges by about 1 meV. The crystal's lattice planes lie up to 11.5 Å apart, so each k-point near a band edge was put on a line of 16 across the zone, at right angles to those planes. As a check, the sums were repeated with lines of half as many, and with a Fourier series that is smoother from one line to the next, each time with other random shifts. That changes the given tables of Seebeck coefficients and conductivities by 2% or less, with a coefficient's size taken as at least 86 μV/K and at most 500. The values along an axis are null wherever it conducts under 2% as well as the best, since the fit's errors of a few meV can exceed the bands' own dispersion along it.", "The values without an axis are for grains of all orientations side by side. It can conduct under 5% as well along a and along c as it does at best, so the coefficient there is of little use.", "The highest power factor is sought among the dopings of 10¹⁷ to 10²¹ per cm³ that give the coefficient the carriers' own sign, and leave the Fermi level within 0.5 eV of the gap. At 900 K it is still rising at one of those limits."]}, "run_times": {"this_property": ["r²SCAN+SOC single point with band energies, 9 runs (24 atoms, 25 k-points): from 15 s (bands at 4 k-points) to 1.8 min (bands at 61 k-points) on 16 vCPUs (Intel Xeon), summing to 9.4 min.", "Gaussian-process model of a hybrid's correction to the bands, 3 runs: 4 to 5 s each on 4 vCPUs (Intel Xeon), summing to 13 s.", "HSE06+SOC single point with band energies, 4 runs (24 atoms, 9 k-points, light settings): from 57 s (bands at 6 k-points) to 3.0 min (bands at 9 k-points) on 32 vCPUs (Intel Xeon), summing to 7.6 min.", "r²SCAN+SOC single point with band energies, 9 runs (24 atoms, 25 k-points): from 89 s to 14 min (both of those: bands at 72 k-points) on 16 vCPUs (Intel Xeon), summing to 41 min.", "BoltzTraP2, band interpolation and Boltzmann transport, 3 runs (24 atoms, 33 bands): from 43 s (535 irreducible k-points) to 51 s (1,022 irreducible k-points) on 4 vCPUs, summing to 2.4 min.", "BoltzTraP2, band interpolation and search for valleys (24 atoms, 33 bands, 378 irreducible k-points): 5 s on 4 vCPUs (Intel Xeon).", "Together these used 18 vCPU-hours."]}}